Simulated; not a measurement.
{"formula": "SrV2O4", "space_group": "Pmmn", "property": "magnetic ordering temperature, exchange couplings and magnons", "method": {"name": "r²SCAN linear response, with a classical Monte Carlo", "program": "The DFT code and UppASD 6.0.2"}, "notes": ["These values belong to the calculated collinear order, which may well not be the real one, and another order would have others.", "The spins are turned slightly, with all the electrons free to relax, and the energy is mapped on E = −Σ J e·e over pairs of unit vectors, so a positive J favours parallel spins.", "The magnons are from linear spin-wave theory without anisotropy.", "The response leaves out the U with which the crystal was relaxed.", "The Curie–Weiss temperature is much rougher than an ordering temperature, and can have the wrong sign where couplings compete.", "A coupling's neighbours are the number of such pairs that an atom of its first site has, on average.", "With the same couplings, quantum spins S would have mean-field and Curie–Weiss temperatures (S + 1)/S times as large as these classical ones.", "An element's sites are numbered as they come in the structure.", "The remaining notes are on the crystal's structure and ground state.", "In our tests on oxides, the gap in r²SCAN with a U missed measured ones by 0.5 eV on average, and was about as often too wide as too narrow.", "r²SCAN+U can choose the wrong magnetic order, or give one to a crystal that really has none."], "caution": "Some of these results are doubtful; see the notes after them.", "values": {"neel_temperature_K": 139, "mean_field_temperature_K": 288, "curie_weiss_temperature_K": -30, "model_keeps_the_order": true, "magnon_bandwidth_meV": 130, "fastest_magnon_speed_km_per_s": 16, "slowest_magnon_speed_km_per_s": 4.6, "mean_spins_with_what_they_induce_μB": {"V1": 1.87, "V2": 1.87}, "chief_couplings": [{"pair": "V1–V1", "distance_Å": 2.95, "neighbours": 2, "spins": "parallel", "J_meV": 16.4}, {"pair": "V2–V2", "distance_Å": 2.96, "neighbours": 2, "spins": "parallel", "J_meV": 19.7}, {"pair": "V2–V2", "distance_Å": 5.91, "neighbours": 2, "spins": "parallel", "J_meV": -1.8}, {"pair": "V2–V2", "distance_Å": 6.03, "neighbours": 1, "spins": "opposed", "J_meV": -0.9}, {"pair": "V1–V2", "distance_Å": 2.97, "neighbours": 2, "spins": "opposed", "J_meV": -15.0}, {"pair": "V1–V2", "distance_Å": 3.03, "neighbours": 2, "spins": "opposed", "J_meV": -6.7}, {"pair": "V1–V2", "distance_Å": 5.13, "neighbours": 2, "spins": "opposed", "J_meV": 0.8}]}, "structure": {"origin_choice": 2, "cell": {"a": 5.91, "b": 11.706, "c": 5.219}, "sites": [["Sr", "2a", 0.25, 0.25, 0.1499], ["Sr", "2b", 0.25, 0.75, 0.4486], ["V", "4c", 0, 0, 0], ["V", "4e", 0.25, 0.0075, 0.5067], ["O", "4e", 0.25, 0.0929, 0.8407], ["O", "4e", 0.25, 0.5843, 0.1692], ["O", "8g", 0.0022, 0.5967, 0.6581]], "relaxed_in": "r²SCAN+U (U = 1 eV on V)", "starting_structure": "a guess, made by putting other elements into another crystal's structure, and relaxing or resizing it with learned potentials"}, "ground_state": {"method": "r²SCAN+U", "program": "dft", "energy_above_hull_meV_per_atom": 0, "magnetic_order": "antiferromagnetic"}, "notes_on_the_results": {"notes": ["In this calculation it is an insulator.", "All of one atom's couplings add up to: V1 +70.2, V2 +78.4 meV. In such a sum each counts as positive where it favours this order. The model fades them out between 7 and 14 Å, and each sum is of the faded ones, though the chief couplings are given whole. In the model, parallel spins lie 41 meV per spin above this order, with the structure held.", "In the model this order is stable against every small turn, so no spiral, canting or other order lies lower.", "In one direction its order has next to no stiffness, since its layers or chains are hardly coupled or since couplings cancel, and a lone layer or chain of such spins never quite orders. So the Monte Carlo's figure is only an estimate: the temperature at which the order spreads across the finite sample that was simulated, or across one of its layers. Whether and where the real crystal orders would depend on its anisotropy and on quantum fluctuations, which are left out.", "The response is on a k-mesh of 108 points, with a smearing of 0.05 eV."]}, "run_times": {"this_property": ["r²SCAN single point (28 atoms, 48 k-points, spin-polarised, light settings): 15 s on 16 vCPUs (AMD EPYC).", "r²SCAN single point with exchange couplings (28 atoms, 108 k-points, spin-polarised): 3.9 min on 16 vCPUs (Intel Xeon).", "UppASD, classical Heisenberg Monte Carlo temperature scan with the model's ground state and spin waves (8 spins and 976 couplings per cell, supercells of some thousands of spins): 5.1 min on 2 vCPUs (AMD EPYC).", "Together these used 77 vCPU-minutes."]}}